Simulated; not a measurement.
{"formula": "Sc4MgZr", "space_group": "C2/m", "property": "orbital make-up of the electronic states", "method": {"name": "r²SCAN, with Löwdin's projections of the states", "program": "our DFT code", "known_error": "In our tests on 61 crystals, our DFT code and VASP agreed within 0.05 eV on a centre and 1 point on a share nine times in ten, but another choice of orbitals often changes a share by 10 to 60% of itself, and typically moves a centre by 0.1 eV, or by 0.3 for an early metal's d and 0.7 for a metal's p."}, "notes": ["Our DFT code projects the states on free atoms' orbitals, made orthogonal by Löwdin's method, and our own script averages over energy, so counts and shares are approximate.", "A shell's centre is the mean energy of the middle 80% of its filled states, over all its element's atoms, and its marks are the means around their 10% and 90% points. Its count includes its share of the bonds, so a formally empty shell has one too.", "Energies are from the Fermi level, and states are counted down to −17 eV. A shell may have gaps between its marks, so its centre is a mean and needn't be a level. Weight in a distant band can pull a mark far out, and the centre too.", "Densities of states are of both spins, and are converged to about 5%, except beside narrow peaks and in dips. Those at the Fermi level are averaged over about 0.1 eV, so beside a steep edge they take in its tail.", "The rest of the states lies in shells that aren't named, such as most elements' outer s, or in no orbital, as between the atoms. Most metals' empty p shells aren't projected on, so their neighbours' counts and shares take in part of that weight.", "The d shell of Sc is wide enough to take in part of the neighbours' states, so its weight in the filled states and at the Fermi level can be too high.", "The remaining notes are on the crystal's structure and ground state.", "r²SCAN can give a metal moments that are too large, or that the real one lacks, and can choose the wrong order."], "values": {"filled_shells": {"Sc 3d": {"electrons_per_atom": 1.9, "centre_eV": -0.87, "lower_mark_eV": -2.2, "upper_mark_eV": -0.2}, "Zr 4d": {"electrons_per_atom": 3.4, "centre_eV": -0.95, "lower_mark_eV": -2.1, "upper_mark_eV": -0.3}}, "states_at_the_fermi_level_per_eV_per_atom": 1.04, "mean_states_per_eV_per_atom_in_ranges_from_the_fermi_level": {"−1.5 to 0 eV": 1.15, "−0.3 to 0 eV": 1.26, "0 to 0.3 eV": 1.08, "0 to 1.5 eV": 1.31}, "shares_at_the_fermi_level_percent": {"Sc 3d": 69, "Zr 4d": 12, "the rest": 19}, "states_at_the_fermi_level_per_eV_per_atom_of_its_element": {"Sc 3d": 1.07, "Zr 4d": 0.77}}, "structure": {"cell": {"a": 10.23, "b": 4.612, "c": 6.531, "beta": 109.08}, "sites": [["Sc", "4i", 0.3325, 0, 0.1751], ["Sc", "4i", 0.3347, 0, 0.6595], ["Mg", "2a", 0, 0, 0], ["Zr", "2c", 0, 0, 0.5]], "relaxed_in": "r²SCAN", "starting_structure": "a calculated one from the Alexandria database"}, "ground_state": {"method": "r²SCAN", "program": "our DFT code", "energy_above_hull_meV_per_atom": 79, "magnetic_order": "antiferromagnetic"}, "notes_on_the_results": {"notes": ["Within 1.5 eV of the Fermi level the density of states, per eV and atom and averaged over about 0.1 eV, is highest (1.73) at −0.40 eV. Within 1.5 eV of the Fermi level it is lowest (0.80) at −1.40 eV."]}, "run_times": {"this_property": ["Our DFT code, r²SCAN single point with density of states, 2 runs (12 atoms, 210 k-points, 1,144-point k-mesh for the density of states, spin-polarised): 2.4 to 3.0 min each on 16 vCPUs (AMD EPYC)."]}}